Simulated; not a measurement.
{"material": "V₃Ge on CdTe(001)", "family": "metallic compounds on III–V and II–VI semiconductors", "design": {"semiconductor": "CdTe", "face": "(001)", "contact": "V3Ge"}, "name": "V₃Ge on CdTe(001)", "semiconductor": "CdTe", "semiconductor_face": "(001)", "contact": "V3Ge", "contact_structure": "relaxed from COD 1538974", "contact_space_group": "Pm-3n", "spin": "none, so any magnetic order is left out", "terminating_element": null, "segregated_element": null, "method": "Periodic cells of alternating semiconductor and contact, each with two interfaces and its own orientation of the contact, which takes the strain. The learned potential PET-MAD chose each cell's endings and arrangement. Our DFT code then relaxed all but the semiconductor's middle in r²SCAN (PAW, 480 eV). A barrier joins r²SCAN's Fermi level to the bulk's HSE06 band edges through the electrostatic potential in that middle, with spin–orbit coupling in the valence edge. It and the interface energy are means of the cell's two interfaces. The interface energy is against the bulk semiconductor and the strained contact, whose strain energy is the learned potential's, at the chemical potentials given, and against the pure element for any added atoms. A relaxation has settled once its forces are under 0.12 eV/Å and the next step promises under 0.03 eV, or once they are under 0.35 eV/Å and two steps have gained under 0.03 eV.", "check_against_measurements": {"summary": "This method failed its comparison with measurements on such contacts. Against 47 published barriers of cleanly laid contacts on III–V crystals, nearly all pure metals and two on an antimony-covered face, it was 0.30 eV off (root mean square), and 0.19 eV too low on average. The difference between two contacts on one crystal was 0.22 eV off, which is worse than the 0.17 eV of predicting none, though the difference between two semiconductors under one metal did beat that. These compounds, the ordered alloys and interface energies are unchecked. So these values are this method's, and aren't known to be a real contact's.", "properties": {}}, "notes": ["with one cell, the barrier is that of the arrangement found, and another search could give a different one", "every interface is clean and at 0 K; the search lets the outer 3 to 4 Å of each crystal mix, which for a reactive metal can take up most or all of the contact, as that may be only 11 Å thick", "the search is short and can miss the lowest arrangement, and the barriers have no image lowering or band bending", "the k-mesh is shifted to leave out the zone's centre, so states at a band's very edge aren't sampled; a negative barrier means that the Fermi level lies in the band, and its size is rough", "VASP supplied the band edges' small steps from the k-mesh to the true extrema, and the spin–orbit shift", "the comparison with measurements above has no II–VI crystal; in a separate one, electron barriers on ZnS, ZnTe and CdTe were nearly 0.4 eV too low"], "caution": "Some of these results are doubtful; see the notes after them.", "electron_barrier_eV": 0.59, "hole_barrier_eV": 0.65, "hse06_band_gap_eV": 1.24, "interface_energy_J_per_m2": 0.99, "values_are": "means over the cells", "cells_without_a_result": 0, "barrier_standard_error_eV": 0.35, "barrier_standard_error_is": "from the difference between a cell's two interfaces", "chemical_potentials_against_the_elements_eV": {"Cd": -0.57, "Te": -0.57, "V": -0.26, "Ge": -0.77}, "cells": [{"contact_face": "(100)", "contact_strains_percent": [-2.0, -2.0], "area_angstrom2": 43.0, "formula": "Cd13Ge14Te16V42", "electron_barrier_eV": 0.59, "hole_barrier_eV": 0.65, "interface_energy_J_per_m2": 0.99, "rough_electron_barriers_at_the_semiconductors_upper_and_lower_faces_from_the_field_in_its_middle_eV": [0.24, 0.94], "k_mesh": [4, 4, 1], "largest_force_eV_per_angstrom": 0.191, "relaxation_settled": true, "thickest_mixed_layer_angstrom": 0.0, "contact_atoms": 56, "contact_atoms_over_3.6_angstrom_from_the_semiconductors": 46, "structure_from_the_learned_potential": {"lattice_angstrom": [[4.639, 4.639, 0.0], [-4.639, 4.639, 0.0], [-2.35, 2.304, 42.03]], "species": ["V", "V", "V", "V", "V", "V", "Ge", "Ge", "V", "V", "Te", "Te", "Cd", "Te", "Te", "Cd", "Cd", "Te", "Te", "Cd", "Cd", "Te", "Te", "Cd", "Cd", "Te", "Te", "Cd", "Cd", "Te", "Te", "Cd", "Cd", "Te", "Te", "Cd", "Cd", "Te", "Te", "Ge", "Ge", "V", "V", "V", "V", "V", "V", "V", "V", "V", "V", "Ge", "Ge", "V", "V", "V", "V", "V", "V", "Ge", "Ge", "V", "V", "V", "V", "V", "V", "Ge", "Ge", "V", "V", "V", "V", "V", "V", "Ge", "Ge", "V", "V", "V", "V", "V", "V", "Ge", "Ge"], "cartesian_positions_angstrom": [[-2.3, 2.331, -14.841], [2.339, 2.331, -14.841], [-1.186, 4.65, -13.796], [1.229, 4.651, -13.784], [3.449, 4.65, -13.784], [-3.406, 4.652, -13.773], [0.019, 2.331, -13.724], [0.019, 6.97, -13.724], [2.337, 2.339, -12.537], [-2.302, 2.339, -12.537], [-2.267, 4.658, -11.228], [2.32, 4.658, -11.228], [0.004, 4.646, -8.64], [0.008, 2.018, -8.242], [0.006, 7.27, -8.234], [-2.308, 2.319, -6.58], [2.325, 2.32, -6.579], [-2.32, 4.639, -4.92], [2.32, 4.639, -4.92], [4.639, 4.639, -3.28], [0.0, 4.639, -3.28], [0.0, 2.32, -1.64], [0.0, 6.959, -1.64], [2.32, 6.959, 0.0], [2.32, 2.32, 0.0], [-2.32, 4.639, 1.64], [2.32, 4.639, 1.64], [4.639, 4.639, 3.28], [0.0, 4.639, 3.28], [0.0, 2.32, 4.92], [0.0, 6.959, 4.92], [2.321, 6.954, 6.547], [2.321, 2.315, 6.547], [2.314, 4.635, 8.196], [-2.325, 4.635, 8.196], [-0.004, -0.002, 9.832], [-0.004, 4.637, 9.832], [-0.012, 2.316, 11.451], [-0.013, 6.955, 11.451], [2.313, 4.634, 13.888], [-2.326, 4.634, 13.888], [1.111, 2.309, 13.906], [-1.126, 2.314, 13.905], [1.111, 6.948, 13.906], [-1.126, 6.952, 13.905], [-0.008, -0.002, 14.966], [-0.008, 4.638, 14.966], [2.31, 5.775, 16.264], [-2.33, 5.775, 16.265], [2.309, 3.494, 16.268], [-2.33, 3.494, 16.268], [-0.01, 6.955, 16.272], [-0.01, 2.316, 16.272], [-0.009, -0.004, 17.422], [-0.009, 4.636, 17.422], [1.131, 6.955, 18.661], [1.131, 2.316, 18.661], [-1.148, 2.316, 18.66], [-1.148, 6.956, 18.66], [-2.329, 4.635, 18.665], [2.31, 4.636, 18.665], [-0.008, -0.004, 19.856], [-0.008, 4.635, 19.856], [-2.332, 5.774, 21.072], [2.308, 5.774, 21.072], [-2.331, 3.496, 21.073], [2.308, 3.496, 21.073], [-0.012, 6.954, 21.069], [-0.012, 2.315, 21.069], [-0.009, -0.004, 22.277], [-0.009, 4.635, 22.277], [1.132, 6.954, 23.473], [1.133, 2.315, 23.473], [-1.15, 2.316, 23.475], [-1.151, 6.955, 23.474], [-2.33, 4.635, 23.483], [2.309, 4.635, 23.483], [-0.009, -0.005, 24.697], [-0.009, 4.634, 24.697], [-2.332, 5.775, 25.891], [2.307, 5.776, 25.895], [-2.331, 3.493, 25.895], [2.308, 3.494, 25.891], [-0.012, 6.954, 25.865], [-0.013, 2.314, 25.865]]}, "structure_relaxed_in_r2scan": {"lattice_angstrom": [[4.639, 4.639, 0.0], [-4.639, 4.639, 0.0], [-2.341, 2.311, 41.992]], "species": ["V", "V", "V", "V", "V", "V", "Ge", "Ge", "V", "V", "Te", "Te", "Cd", "Te", "Te", "Cd", "Cd", "Te", "Te", "Cd", "Cd", "Te", "Te", "Cd", "Cd", "Te", "Te", "Cd", "Cd", "Te", "Te", "Cd", "Cd", "Te", "Te", "Cd", "Cd", "Te", "Te", "Ge", "Ge", "V", "V", "V", "V", "V", "V", "V", "V", "V", "V", "Ge", "Ge", "V", "V", "V", "V", "V", "V", "Ge", "Ge", "V", "V", "V", "V", "V", "V", "Ge", "Ge", "V", "V", "V", "V", "V", "V", "Ge", "Ge", "V", "V", "V", "V", "V", "V", "Ge", "Ge"], "cartesian_positions_angstrom": [[-2.304, 2.321, -14.841], [2.335, 2.321, -14.841], [-1.155, 4.644, -13.764], [1.188, 4.644, -13.753], [3.484, 4.644, -13.758], [-3.45, 4.644, -13.747], [0.016, 2.327, -13.668], [0.016, 6.965, -13.669], [2.338, 2.345, -12.443], [-2.302, 2.344, -12.443], [-2.309, 4.662, -11.221], [2.352, 4.662, -11.221], [0.008, 4.641, -8.757], [0.009, 2.023, -8.249], [0.009, 7.259, -8.249], [-2.312, 2.32, -6.583], [2.328, 2.32, -6.583], [-2.32, 4.639, -4.92], [2.32, 4.639, -4.92], [4.639, 4.639, -3.28], [0.0, 4.639, -3.28], [0.0, 2.32, -1.64], [0.0, 6.959, -1.64], [2.32, 6.959, 0.0], [2.32, 2.32, 0.0], [-2.32, 4.639, 1.64], [2.32, 4.639, 1.64], [4.639, 4.639, 3.28], [0.0, 4.639, 3.28], [0.0, 2.32, 4.92], [0.0, 6.959, 4.92], [2.32, 6.957, 6.544], [2.32, 2.318, 6.544], [2.319, 4.637, 8.194], [-2.32, 4.637, 8.194], [0.0, -0.003, 9.823], [0.0, 4.636, 9.823], [-0.003, 2.316, 11.466], [-0.003, 6.956, 11.466], [2.315, 4.635, 13.942], [-2.324, 4.635, 13.942], [1.148, 2.315, 13.896], [-1.157, 2.316, 13.894], [1.148, 6.954, 13.896], [-1.157, 6.955, 13.894], [-0.005, -0.004, 14.943], [-0.005, 4.635, 14.943], [2.315, 5.769, 16.293], [-2.324, 5.769, 16.293], [2.315, 3.501, 16.293], [-2.324, 3.501, 16.293], [-0.005, 6.954, 16.26], [-0.005, 2.315, 16.26], [-0.005, -0.004, 17.422], [-0.005, 4.635, 17.422], [1.135, 6.954, 18.65], [1.135, 2.315, 18.65], [-1.145, 2.315, 18.648], [-1.145, 6.954, 18.648], [-2.325, 4.635, 18.678], [2.314, 4.635, 18.678], [-0.005, -0.004, 19.858], [-0.005, 4.635, 19.858], [-2.325, 5.759, 21.07], [2.314, 5.759, 21.07], [-2.326, 3.51, 21.07], [2.313, 3.511, 21.07], [-0.006, 6.954, 21.063], [-0.006, 2.315, 21.063], [-0.006, -0.005, 22.28], [-0.006, 4.634, 22.28], [1.125, 6.955, 23.482], [1.126, 2.316, 23.48], [-1.137, 2.316, 23.482], [-1.138, 6.955, 23.481], [-2.326, 4.635, 23.49], [2.313, 4.635, 23.49], [-0.006, -0.002, 24.703], [-0.006, 4.638, 24.703], [-2.326, 5.766, 25.898], [2.313, 5.768, 25.897], [-2.326, 3.504, 25.896], [2.313, 3.505, 25.896], [-0.007, 6.955, 25.864], [-0.007, 2.316, 25.864]]}}], "notes_on_the_results": {"notes": ["in cell 1 the two interfaces together are rich in the semiconductor's anions, as the search could choose among a face's endings and add atoms; a real contact with fewer to draw on could have another barrier", "the chemical potentials given are in the middle of the range that the two crystals allow; the search could add or remove atoms at those, as if from a reservoir, and the interface energy includes what that gained; had the two crystals been their only source, with pure elements left over, the same cells would give about 1.3 J/m², or less if those elements reacted in turn", "the calculated gap is 0.2 to 0.4 eV narrower than the measured one"]}, "run_times": ["structure search with the learned potential PET-MAD (85 atoms): 827 s on 16 vCPUs (AMD EPYC).", "r²SCAN relaxation in our DFT code (85 atoms): 129 s on 16 vCPUs (AMD EPYC).", "r²SCAN single point in our DFT code (85 atoms): 302 s on 16 vCPUs (AMD EPYC)."]}